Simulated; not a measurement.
{"formula": "KInBr3", "space_group": "P-3", "property": "point defect", "of": {"defect": "S on Br's site", "site": ["Br", "6g", 0.086, 0.3898, 0.1243]}, "method": {"name": "r²SCAN+rVV10 supercell at one k-point, searched from several starting structures in PBEsol, corrected for its size, and set against HSE06's band edges", "program": "VASP 6.6.1, with our DFT code for the band edges and the permittivity, and pydefect 0.10.1 for the correction", "known_error": "Twenty-four acceptors' levels were 0.26 eV from measured ones on average, and mostly too deep; formation energies were 0.5 eV off for Schottky and Frenkel pairs, nearly all in halides, and a like calculation of neutral oxygen vacancies was 0.8 eV off."}, "notes": ["Charges from +3 to −1 were calculated, in a supercell of 60 atoms whose images lie 13.7 Å apart. There, at one mean-value k-point, away from Γ, VASP relaxed 19 defect structures with PBEsol, and then, with r²SCAN+rVV10, the best at each charge that the defect held. A relaxation stops, often at its first step in the second functional, once it is predicted to gain under 4 meV more in the first or 8 meV in the second, and that gain is counted. One that runs out of steps may have up to 50 meV left. The size correction (after Kumagai and Oba) uses a static permittivity of 6.9 to 7.7 by axis. Of two sites it is on the one that is lowest at a charge of −1, by 0.43 eV in PBEsol. Its other charges were started only there, and on another site its levels may differ.", "The remaining notes are on the crystal's structure and ground state.", "The gap of a halide in r²SCAN+rVV10 is typically 25 to 35% too narrow, by our tests."], "caution": "Some of these results are doubtful; see the notes after them.", "values": {"stable_charges": null, "transition_levels": null, "formation_energy_with_fermi_level_at_valence_band_top_eV": null, "formation_energy_with_fermi_level_in_mid_gap_eV": null}, "structure": {"cell": {"a": 8.469, "c": 10.733}, "sites": [["K", "2c", 0, 0, 0.2379], ["K", "2d", "1/3", "2/3", 0.3714], ["In", "2d", "1/3", "2/3", 0.7428], ["In", "2d", "1/3", "2/3", 0.997], ["Br", "6g", 0.086, 0.3898, 0.1243], ["Br", "6g", 0.0956, 0.3811, 0.6193]], "relaxed_in": "r²SCAN+rVV10", "starting_structure": "a calculated one from the Materials Project"}, "ground_state": {"method": "r²SCAN+rVV10", "program": "our DFT code", "energy_above_hull_meV_per_atom": 0, "magnetic_order": "none"}, "notes_on_the_results": {"notes": ["The band edges are HSE06's, by our DFT code, 3.3 eV apart. Aligned by the mean electrostatic potential, HSE06's valence-band top lies 0.30 eV below r²SCAN+rVV10's, and its conduction-band bottom 0.24 eV above r²SCAN+rVV10's, whose gap is 2.79 eV with the supercell's settings. Unless it is said below, a deep level stays put while those edges move, so its depth changes by that edge's shift.", "The defect's levels aren't settled, since at a charge of +3 the whole cell rearranged. Started from the same rearrangement, the perfect supercell gains nothing that matters in PBEsol, so the rearrangement is the defect's own, and reaches too far for this cell.", "The study goes on without counting those runs of the defect, so none of the numbers below is settled. As the Fermi level rises through the gap, the defect's charge goes from +3 to +2, then +1, then 0, then −1. (+3/+2) lies 0.07 eV above the valence-band top and 3.25 eV below the conduction-band bottom. (+2/+1) lies 0.37 eV above the valence-band top and 2.95 eV below the conduction-band bottom. (+1/0) isn't settled: it comes out 1.30 eV above the valence-band top and 2.02 eV below the conduction-band bottom, but would move towards the trapped hole's level by as much as that one is too deep. The crossing (+1/−1) doesn't depend on that, and lies 1.49 eV above the valence-band top. (0/−1) lies 1.68 eV above the valence-band top and 1.65 eV below the conduction-band bottom: its hole traps itself on and around one S (one with 2 In and 2 K neighbours). That comes from the closed shell's own orbital, counted from the band edge, which avoids the self-interaction that spreads such a carrier. This level moves with that edge, so HSE06's shift is no part of its depth. In our tests a carrier that spreads this far over its neighbours came out 0.2 to 0.3 eV too deep in a cell of the usual size. A missing state could only deepen the acceptor level.", "At a charge of −1, it has 2 In at 2.40 to 2.61 Å, where Br had 1 In at 2.62 Å, and lies 0.3 Å off the site. At a charge of +1, it has 2 In at 2.36 Å, where Br had 1 In at 2.62 Å, and lies 2.6 Å off the site, and one In atom has moved 1.2 Å away from the defect's site. At a charge of +2, with one unpaired electron and 78% of the atoms' spin on one S and one Br, it has 2 In at 2.44 Å and 1 Br at 2.98 Å, where Br had 1 In at 2.62 Å, and lies 2.5 Å off the site, and one In atom has moved 1.2 Å away from the defect's site. At a charge of +3, it has 1 Br at 2.28 Å and 2 In at 2.54 Å, where Br had 1 In at 2.62 Å, and lies 2.4 Å off the site, and one In atom has moved 1.2 Å away from the defect's site. At a charge of 0 the defect has the trapped hole. 28% of its orbital is on one S, with 37% in all on two In and 14% in all on two Br, up to 5.6 Å away. The S's 2 bonds to In, of 2.40 to 2.61 Å, lengthen by between 0.02 and 0.12 Å, and its 2 bonds to K, of 3.14 to 3.47 Å, lengthen by between 0.13 and 0.32 Å. The S moves 0.31 Å relative to those neighbours. Of the atoms that hold it, one In and one S close from 3.64 to 2.96 Å.", "Formation energy, not settled: 1.31 eV with the Fermi level in mid-gap (−0.43 eV at the valence-band top and −0.34 eV at the conduction-band bottom), under the conditions of growth that favour the defect most, with chemical potentials, counted from the elements at 0 K, of −0.86 eV for S and −1.14 eV for Br, in equilibrium with solid K₃InBr₆ from Alexandria and solid In₂S₃ from the Materials Project. Where the energy is below zero, the defect would form until it had moved the Fermi level.", "At a charge of 0 the defect can capture an electron from the conduction-band bottom, which frees 1.65 eV. Its luminescence isn't settled, since its levels aren't, so these numbers are only for information. The atoms then move, by 9.7 amu^½ Å in mass-weighted distance, and give 0.89 eV to phonons, so the emission peaks at 0.76 eV. Of that relaxation, 0.23 eV is the correction for the cell's size, mostly for the ions' polarisation beyond it. The motion and its forces are only those within the cell. By the forces that set off that motion, the phonons' mean energy is 22 meV, and so the Huang–Rhys factor is 41. That makes the band 0.33 eV wide at half its height in the cold, and 0.52 eV at 300 K. The two states' parabolas cross 0.16 eV up, which is the classical barrier to capture without light. Any error in HSE06's gap passes into these energies.", "At a charge of +3, +1 and −1 at least one starting structure didn't settle, or rearranged the whole cell, and is left out. That near the valence-band top, and at so high a charge, (+3/+2) may not lie in the gap at all, given the error of the correction for the cell's size.", "These further numbers aren't settled. Another state at a charge of +3 isn't counted, since the whole cell rearranged. If it is counted, then by r²SCAN+rVV10's own states, at +3, +2, +1, 0 and −1, without the trapped one, (+3/+1) lies 0.62 eV above the valence-band top.", "At a charge of +1, +2 and +3 it has moved so far that it is really an interstitial beside a vacancy. Only the nearest neighbours are listed, so longer bonds may be left out."]}, "run_times": {"this_property": ["Our DFT code, r²SCAN single point (20 atoms, 18 k-points): 10 s on 4 vCPUs (AMD EPYC).", "Our DFT code, r²SCAN single point (20 atoms, 72 k-points): 9 s on 16 vCPUs (AMD EPYC).", "Our DFT code, r²SCAN single point with band energies, 2 runs (20 atoms, 18 k-points): 9 s (bands at 14 k-points) and 15 s (bands at 37 k-points) on 16 vCPUs (AMD EPYC).", "Our DFT code, r²SCAN single point with band energies (20 atoms, 18 k-points, bands at 7 k-points): 14 s on 4 vCPUs (AMD EPYC).", "Our DFT code, HSE06 single point (20 atoms, 18 k-points): 53 s on 32 vCPUs (AMD EPYC).", "Our DFT code, r²SCAN single point with band energies (20 atoms, 36 k-points, bands at 4 k-points): 13 s on 4 vCPUs (AMD EPYC).", "Our DFT code, r²SCAN DFPT Γ-point phonons, permittivity and Born charges with their ground state (20 atoms, 24 k-points, further k-points of its own for the field's response): 55 s on 16 vCPUs (AMD EPYC).", "pydefect, finite-size charge corrections, 38 runs: 2 to 4 s each on 4 vCPUs, summing to 1.7 min.", "Its runs, timed or not, include those on the perfect crystal, and any on an element, but not those behind its hull of competing phases."]}}